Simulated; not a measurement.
{"kind": "a ferroelectric domain wall in a random alloy", "material": "Al₀.₈₃₃Mg₀.₀₈₃Si₀.₀₈₃N", "phase": "wurtzite (P6₃mc), whose non-polar parent has flat hexagonal layers. That phase is assumed, and needn't be the stable one, nor switch in practice", "condition": "on its own relaxed lattice", "wall": "180° wall on (10-10), the zigzag inversion boundary IDB*", "method": "Plane-wave PAW DFT at 0 K, with no applied field and no zero-point energy, in the DFT code, whose builds are named with the runs below. The main method is r²SCAN+rVV10, on whose forces the structures were relaxed. The periodic cell has 216 sites and two walls, and is 24 Å long. It holds one random arrangement (number 1), with the guests spread evenly over the planes, and its lattice is the single domain's, relaxed in the host's shape. The wall's energy is the mean of four walls, from two cells in which the domains have changed places, so that the alloy's local preference for either domain cancels. One wall was then put at four places, 2.7 Å apart, which climbing elastic bands join, with the wall held flat, so that all the rows of atoms in one plane reverse together. A wall that moves row by row meets lower barriers. The learned potential PET-MAD proposed starts and steps. It relaxed 6 shaken copies of each single domain, 11 of each place of the wall and several starting paths for each band, and DFT tried the lowest. A copy of a single domain in which a row had reversed wasn't counted, though in a rich alloy one can be lower. The values in r²SCAN, PBEsol, LDA and HSE06 are single points on the main method's structures, stretched as each one's lattice of the pure host is, which tend to agree better than separate relaxations would. In a rich alloy the pure host's stretch leaves the other methods under stress. The DFT code's energies are on a shifted 2×2×1 k-mesh, at a cutoff of 540 eV (510 in HSE06). Its search for lower electronic states was on for each of those points, which were closed shells, without spin.", "numerical_checks": "One arrangement in a small cell is only a sample. Along one series of AlScN the wall's energy strayed from a smooth trend by up to about 20%. Barriers hold only for the cell that is named, since in AlN eight lone defects' effects on one changed by 100% of their mean size, on average, in a cell of twice the area.", "series": ["The 180° wall on (10-10), the zigzag inversion boundary IDB*, in AlN alloyed with Mg and Si in the ratio 1:1, in arrangement 1, changing the share of its Al that is replaced", "The 180° wall on (10-10), the zigzag inversion boundary IDB*, in AlN with about 17% of its Al replaced, in arrangement 1, changing the guests"], "lab_check": "No measured barrier or binding energy was found, nor any directly measured wall energy, so those are unchecked. The main method met five of six marks on walls' structure and gap, which were set beforehand. At GaN's (10-10) wall one domain's Ga layers lie 7.5 pm along c from the other's N layers, against a measured 8 ± 1 (7% less), and the wall expands by 4.7 pm, against 0 ± 4, which is the miss (1.7% of the planes' spacing; Labat et al., doi:10.1021/acsnano.5b03857). That plane is lower than (11-20), as is seen. The gap there is unchanged within 0.4%, where luminescence suggests a fall of 0.55% (arXiv:1607.04036). That met its mark only barely, so small changes of a gap shouldn't be trusted. In GaN with 31% Sc, the steps between facing columns are 2% larger for the metals, and 15% smaller for N, than those imaged in a film that its authors modelled at that share (arXiv:2312.08645).", "wall_energy_mJ_per_m2": {"r²SCAN+rVV10": 265, "r²SCAN": 253, "PBEsol": 258, "LDA": 271, "HSE06": 256}, "mean_barrier_of_the_three_steps_in_both_directions_mJ_per_m2": {"r²SCAN+rVV10": 535, "r²SCAN": 534, "PBEsol": 485, "LDA": 507, "HSE06": 528}, "agreement": "The methods agree on the sign of the wall's energy, and span 7% of the largest value. The methods agree on the sign of the mean barrier to one step of the wall, and span 9% of the largest value.", "frame": "The wall lies in the xy plane, with the domain A above it and B below, and a step moves it upwards, so that B grows. From the non-polar parent, A's cations are shifted against its anions towards +x, and B's towards −x, and at a 90° wall both towards +z as well. A row is a line of atoms along x.", "steps": [{"band": 1, "cations_in_the_rows_that_reverse": {"Al": 10, "Mg": 1, "Si": 1}, "barrier_upwards_and_downwards_eV": {"r²SCAN+rVV10": [3.759, 3.415], "r²SCAN": [3.77, 3.429], "PBEsol": [3.442, 3.119], "LDA": [3.52, 3.192], "HSE06": [3.724, 3.386]}}, {"band": 2, "cations_in_the_rows_that_reverse": {"Al": 10, "Mg": 1, "Si": 1}, "barrier_upwards_and_downwards_eV": {"r²SCAN+rVV10": [2.668, 2.827], "r²SCAN": [2.67, 2.822], "PBEsol": [2.407, 2.563], "LDA": [2.479, 2.644], "HSE06": [2.619, 2.773]}}, {"band": 3, "cations_in_the_rows_that_reverse": {"Al": 10, "Mg": 1, "Si": 1}, "barrier_upwards_and_downwards_eV": {"r²SCAN+rVV10": [2.914, 3.048], "r²SCAN": [2.907, 3.044], "PBEsol": [2.654, 2.777], "LDA": [2.747, 2.865], "HSE06": [2.866, 2.998]}}], "in_r²SCAN+rVV10": {"lattice_Å": {"a": 3.109, "c": 4.982}, "shift_between_the_domains_as_a_share_of_the_pure_host's": 1.002, "wall's_area_in_the_cell_Å2": 92.9, "pure_host's_wall_energy_mJ_per_m2": 257, "bonds_and_charges": {"about": "An ion's neighbours are the counter-ions within 1.27 times the mean of its three shortest bonds.", "in_a_single_domain": {"Al": {"ions_by_number_of_neighbours": {"4": 90}, "shortest_mean_longest_bond_Å": [1.796, 1.892, 2.073], "least_and_most_Bader_charge": [2.49, 2.5]}, "N": {"least_and_most_Bader_charge": [-2.5, -2.44]}, "Mg": {"ions_by_number_of_neighbours": {"4": 9}, "shortest_mean_longest_bond_Å": [1.961, 2.026, 2.113], "least_and_most_Bader_charge": [1.69, 1.7]}, "Si": {"ions_by_number_of_neighbours": {"4": 9}, "shortest_mean_longest_bond_Å": [1.722, 1.782, 1.842], "least_and_most_Bader_charge": [3.13, 3.16]}}, "within_2.9_Å_of_the_walls": {"Al": {"ions_by_number_of_neighbours": {"4": 40}, "shortest_mean_longest_bond_Å": [1.81, 1.885, 2.037], "least_and_most_Bader_charge": [2.5, 2.51]}, "N": {"least_and_most_Bader_charge": [-2.51, -2.46]}, "Mg": {"ions_by_number_of_neighbours": {"4": 4}, "shortest_mean_longest_bond_Å": [1.97, 2.02, 2.178], "least_and_most_Bader_charge": [1.69, 1.7]}, "Si": {"ions_by_number_of_neighbours": {"4": 4}, "shortest_mean_longest_bond_Å": [1.729, 1.78, 1.846], "least_and_most_Bader_charge": [3.14, 3.16]}}}}, "gap_on_the_k-mesh,_which_misses_Γ,_in_a_single_domain_and_with_the_walls_eV": {"r²SCAN+rVV10": [4.71, 4.75], "HSE06": [5.53, 5.56]}, "structure_in_r²SCAN+rVV10": {"about": "The atoms within 2.9 Å of the plane where the domains were joined, in Å.", "cell": [[9.963, 0.0, 0.0], [0.0, 9.326, 0.0], [0.024, 1.518, 24.281]], "atoms": ["Al -0.351 6.220 -1.775", "N 2.695 6.215 -1.929", "Al -0.360 -0.010 -1.784", "N 2.595 -0.012 -1.800", "Al -0.371 3.107 -1.794", "N 2.718 3.139 -1.806", "Al 4.637 6.191 -1.817", "N 7.704 6.288 -1.757", "Mg 4.619 0.023 -1.796", "N 7.664 -0.112 -1.730", "Al 4.611 3.107 -1.779", "N 7.699 3.123 -1.817", "Al 2.095 7.775 -0.983", "N 0.178 7.758 -0.936", "Al 2.120 1.560 -0.962", "N 0.151 1.556 -0.936", "Al 2.137 4.662 -0.938", "N 0.205 4.669 -0.923", "Si 7.087 7.732 -0.943", "N 5.353 7.652 -0.886", "Al 7.099 1.562 -0.920", "N 5.245 1.667 -0.853", "Al 7.094 4.673 -0.928", "N 5.197 4.669 -0.886", "Al 0.369 7.770 0.930", "N 2.233 7.653 0.835", "Al 0.349 1.573 0.940", "N 2.214 1.652 0.859", "Al 0.347 4.647 0.953", "N 2.253 4.678 0.940", "Al 5.283 7.753 0.968", "N 7.317 7.682 0.887", "Al 5.320 1.573 0.974", "N 7.276 1.563 0.959", "Al 5.256 4.671 0.981", "N 7.244 4.774 1.022", "Mg 2.830 9.325 1.788", "N -0.238 9.310 1.812", "Al 2.825 3.090 1.801", "N -0.271 3.126 1.813", "Al 2.818 6.232 1.808", "N -0.364 6.218 1.802", "Al 7.848 9.335 1.786", "N 4.892 9.311 1.827", "Al 7.836 3.107 1.829", "N 4.741 3.122 1.853", "Si 7.854 6.234 1.782", "N 4.728 6.224 1.848"]}, "run_times": ["r²SCAN+rVV10 relaxation of the unit cell, with starts or steps proposed by the learned potential PET-MAD, and its Berry phases (4 atoms): 26 s on 8 vCPUs (AMD EPYC).", "r²SCAN+rVV10 relaxations and elastic bands of a clean wall in the DFT code, with starts or steps proposed by the learned potential PET-MAD (36 atoms): 259 s on 8 vCPUs (AMD EPYC).", "r²SCAN+rVV10 single points, with a search for lower electronic states (36 atoms): 39 s on 8 vCPUs (AMD EPYC).", "r²SCAN+rVV10 relaxations of the alloy's two single domains, in the DFT code, with starts or steps proposed by the learned potential PET-MAD (216 atoms): 662 s on 16 vCPUs (AMD EPYC 9755).", "r²SCAN+rVV10 relaxations of the alloy with the wall at one place, in the DFT code, with starts or steps proposed by the learned potential PET-MAD, 5 runs (216 atoms): 155 to 255 s each on 16 vCPUs (Intel Xeon).", "r²SCAN+rVV10 elastic bands of one step of the wall, in the DFT code, with starts or steps proposed by the learned potential PET-MAD, 3 runs (216 atoms): 1,146 to 1,545 s each on 16 vCPUs (AMD EPYC, Intel Xeon).", "r²SCAN+rVV10 single points, with a search for lower electronic states (216 atoms): 442 s on 16 vCPUs (Intel Xeon).", "r²SCAN relaxation of the unit cell, with starts or steps proposed by the learned potential PET-MAD, and its Berry phases (4 atoms): 22 s on 8 vCPUs (AMD EPYC).", "r²SCAN single points, with a search for lower electronic states (216 atoms): 451 s on 16 vCPUs (Intel Xeon).", "PBEsol relaxation of the unit cell, with starts or steps proposed by the learned potential PET-MAD, and its Berry phases (4 atoms): 20 s on 8 vCPUs (AMD EPYC).", "PBEsol single points, with a search for lower electronic states (216 atoms): 170 s on 16 vCPUs (AMD EPYC).", "LDA relaxation of the unit cell, with starts or steps proposed by the learned potential PET-MAD, and its Berry phases (4 atoms): 17 s on 8 vCPUs (AMD EPYC).", "LDA single points, with a search for lower electronic states (216 atoms): 245 s on 16 vCPUs (AMD EPYC).", "HSE06 relaxation of the unit cell, with starts or steps proposed by the learned potential PET-MAD (4 atoms): 19 s on 8 vCPUs (AMD EPYC).", "HSE06 single points, with a search for lower electronic states (216 atoms): 5,439 s on 16 vCPUs (AMD EPYC)."]}